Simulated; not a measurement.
{"series": "interstitial O in a stack of amorphous Al₂O₃ on amorphous InGaZnO₄, by its depth at interface 1, amorphous InGaZnO₄ under amorphous Al₂O₃", "what_changes": "its depth, and with it the local bonds and strain, and the potential of any built-in field, which in a glass is an accident of this small cell", "about": "These values are gathered from the members' own records, and the series may have further members that aren't given here. A pair of members is compared in the methods that have both. The methods disagree on it if two put it in opposite orders, each by more than any stated margin, and it's otherwise too close to tell if one is within that margin. Signs are counted likewise. A percentage is null where the mean size is within the margin. Agreement between methods doesn't show that they're right.", "quantities": [{"quantity": "the formation energy of charge +2, in eV, with atoms exchanged with their elements and the Fermi level at the valence edge of amorphous InGaZnO₄"}, {"quantity": "the level +2/+1, in eV over the valence edge of amorphous InGaZnO₄", "methods_and_checks": ["Plane-wave PAW DFT, with waves that fade out about a cutoff of 510 eV and end at 561, the one k-point (¼, ¼, ¼) and 0.01 eV of Gaussian smearing. The meta-GGA r²SCAN and the screened hybrid HSE06 each relaxed all the atoms, at a fixed lattice. Each cell is a periodic stack of 200 to 350 atoms or so, and a charge's images are corrected for in a model of layered dielectrics. Each charge has the lowest form that a search found near that site with the charge kept at the defect. Where a level lies outside the stack's gap, one of its charges is only metastable, and may lie several eV over a form that gives its carrier to the bands. A layer's band edges are calculated apart, in the same functional on a k-mesh, and lined up by the potential at its inner atoms. They are the bulk material's, and lack a thin layer's confinement, though a monolayer's are those of the lone sheet. A crystal's have r²SCAN's shift from spin–orbit coupling, which nothing else has, and a glass's lie in the tails of its bands. Against 10 measured levels of dangling bonds at Si and SiC under SiO₂, HSE06 was 0.58 eV off on average (28% of the gap). That failed our check, as it did no better between like cases than predicting no change. On Si its +1/0 levels were on average 0.31 eV too low (28%), and its 0/−1 levels 0.13 eV too high (12%). On SiC those of a C adatom over a second-layer C, which may not be the measured centre, were 2.01 eV too high (62%). Against 46 measured levels of main-group defects in bulk crystals, placed in the middle of such stacks' channels, HSE06 gave a value for 43, and was 0.13 eV off on average (7% of the gap). That missed our marks, but beat predicting no change between like cases. Against 24 measured levels of transition metals placed likewise, HSE06 was 0.18 eV off on average (13% of the gap). That passed our check. Against 9 measured levels in insulators, which are less surely assigned, HSE06 gave a value for 7, and was 0.54 eV off on average (8% of the insulator's calculated gap), mostly too low. That missed our marks, but beat predicting no change between like cases. Against 36 measured valence offsets at insulators, HSE06 was 0.73 eV off on average (36% of their size), mostly too low. That missed our marks, but beat predicting no change between like cases. HSE06's isotropic hyperfine couplings were a median of 22% from 9 measured ones. That missed our marks, but beat predicting no change between like cases."], "members": [{"member": "in charge +2, 3.6 Å into the amorphous InGaZnO₄ from interface 2, amorphous InGaZnO₄ over amorphous Al₂O₃; in charge +1, 5.5 Å into the amorphous InGaZnO₄ from interface 2, amorphous InGaZnO₄ over amorphous Al₂O₃ (started beside O75)", "note": "In HSE06's charge +2 two separate pairs of anions have bonded to each other (O75–O271 and O121–O243). A neutral interstitial makes one such peroxide, and the second takes the two holes. A level that makes it may be the stack's own, and the search reaches it beside only some defects. In HSE06's charge +2 the added atom has displaced one of the stack's own, which leaves O243 as the interstitial. A cell of twice the area moves HSE06's energy of charge −2 by +0.20 eV, so the values aren't converged to better than that.", "HSE06": 1.06, "HISS": 1.54, "TASK": -0.21, "r²SCAN": -0.08}, {"member": "in charge +2, 2.9 Å into the amorphous InGaZnO₄ from interface 1, amorphous InGaZnO₄ under amorphous Al₂O₃; in charge +1, 2.6 Å into the amorphous InGaZnO₄ from interface 1, amorphous InGaZnO₄ under amorphous Al₂O₃ (started beside O74)", "note": "In HSE06 these two charges are never the lowest together. In HSE06 these atoms have left their sites in the clean stack, by up to 1.9 Å: in charge +2, Zn53 and Zn60; in charge −2, O104. The energies and levels of such a charge include that rearrangement. In HSE06's charge +2 the stack has rebonded well beyond the defect, and an atom over 5 Å away has moved by over 1 Å. Its energy and levels include that rearrangement. In HSE06's charge 0, −1 and −2 the added atom has displaced one of the stack's own, which leaves O104 as the interstitial. A cell of twice the area moves HSE06's energy of charge −2 by +0.28 eV, so the values aren't converged to better than that. In a cell of twice the area, charge −1 and −2 relaxed to other bonds, which is part of its change there."}, {"member": "in charge +2, 1.9 Å into the amorphous InGaZnO₄ from interface 1, amorphous InGaZnO₄ under amorphous Al₂O₃; in charge +1, 2.0 Å into the amorphous InGaZnO₄ from interface 1, amorphous InGaZnO₄ under amorphous Al₂O₃ (started beside O117)", "HISS": 1.14}, {"member": "in charge +2, 0.7 Å into the amorphous InGaZnO₄ from interface 1, amorphous InGaZnO₄ under amorphous Al₂O₃; in charge +1, 1.6 Å into the amorphous InGaZnO₄ from interface 1, amorphous InGaZnO₄ under amorphous Al₂O₃ (started beside O101)", "note": "In HSE06 these atoms have left their sites in the clean stack, by up to 1.6 Å: in charge −1 and −2, Zn44. The energies and levels of such a charge include that rearrangement. In charge +1 the atoms ended in different forms in HSE06 and r²SCAN, so part of their difference is one of structure. In HSE06's charge +1 the stack has rebonded well beyond the defect, and an atom over 5 Å away has moved by over 1 Å. Its energy and levels include that rearrangement. In HSE06's charge −2 the added atom has displaced one of the stack's own, which leaves O264 as the interstitial. The place given is that one's, but the near atoms are centred on the added atom. In HSE06's charge +1 and −1 the atoms that have moved or rebonded reach nearly or right across the cell, so that form may need its own periodic images. ", "HSE06": 0.76, "HISS": 1.23, "TASK": 0.15, "r²SCAN": 0.02}, {"member": "in charge +2, 0.8 Å into the amorphous InGaZnO₄ from interface 1, amorphous InGaZnO₄ under amorphous Al₂O₃; in charge +1, 1.5 Å into the amorphous InGaZnO₄ from interface 1, amorphous InGaZnO₄ under amorphous Al₂O₃ (started beside O134)", "note": "In HSE06 these atoms have left their sites in the clean stack, by up to 1.5 Å: in charge −1 and −2, Ga14. The energies and levels of such a charge include that rearrangement. In HSE06's charge −1 and −2 the stack has rebonded well beyond the defect, and an atom over 5 Å away has moved by over 1 Å. Its energy and levels include that rearrangement. In HSE06's charge −1 and −2 the added atom has displaced one of the stack's own, which leaves O84 as the interstitial. In HSE06's charge −1 and −2 the atoms that have moved or rebonded reach nearly or right across the cell, so that form may need its own periodic images. A cell of twice the area gave no check of it.", "HSE06": 1.13, "HISS": 1.53, "TASK": 0.49, "r²SCAN": 0.27}, {"member": "in charge +2, 0.7 Å into the amorphous InGaZnO₄ from interface 1, amorphous InGaZnO₄ under amorphous Al₂O₃; in charge +1, 0.9 Å into the amorphous InGaZnO₄ from interface 1, amorphous InGaZnO₄ under amorphous Al₂O₃ (started beside O216)", "note": "In HSE06 these atoms have left their sites in the clean stack, by up to 2.6 Å: in charge −1 and −2, O246. The energies and levels of such a charge include that rearrangement. In HSE06's charge −1 and −2 the stack has rebonded well beyond the defect, and an atom over 5 Å away has moved by over 1 Å. Its energy and levels include that rearrangement. In HSE06's charge −1 and −2 the added atom has displaced one of the stack's own, which leaves O78 as the interstitial. A cell of twice the area moves HSE06's energy of charge −2 by +0.25 eV, so the values aren't converged to better than that.", "HISS": 1.49, "r²SCAN": 0.3}]}, {"quantity": "the formation energy of charge 0, in eV, with atoms exchanged with their elements"}, {"quantity": "the level +1/0, in eV over the valence edge of amorphous InGaZnO₄", "methods_and_checks": ["Plane-wave PAW DFT, with waves that fade out about a cutoff of 510 eV and end at 561, the one k-point (¼, ¼, ¼) and 0.01 eV of Gaussian smearing. The meta-GGA r²SCAN and the screened hybrid HSE06 each relaxed all the atoms, at a fixed lattice. Each cell is a periodic stack of 200 to 350 atoms or so, and a charge's images are corrected for in a model of layered dielectrics. Each charge has the lowest form that a search found near that site with the charge kept at the defect. Where a level lies outside the stack's gap, one of its charges is only metastable, and may lie several eV over a form that gives its carrier to the bands. A layer's band edges are calculated apart, in the same functional on a k-mesh, and lined up by the potential at its inner atoms. They are the bulk material's, and lack a thin layer's confinement, though a monolayer's are those of the lone sheet. A crystal's have r²SCAN's shift from spin–orbit coupling, which nothing else has, and a glass's lie in the tails of its bands. Against 10 measured levels of dangling bonds at Si and SiC under SiO₂, HSE06 was 0.58 eV off on average (28% of the gap). That failed our check, as it did no better between like cases than predicting no change. On Si its +1/0 levels were on average 0.31 eV too low (28%), and its 0/−1 levels 0.13 eV too high (12%). On SiC those of a C adatom over a second-layer C, which may not be the measured centre, were 2.01 eV too high (62%). Against 46 measured levels of main-group defects in bulk crystals, placed in the middle of such stacks' channels, HSE06 gave a value for 43, and was 0.13 eV off on average (7% of the gap). That missed our marks, but beat predicting no change between like cases. Against 24 measured levels of transition metals placed likewise, HSE06 was 0.18 eV off on average (13% of the gap). That passed our check. Against 9 measured levels in insulators, which are less surely assigned, HSE06 gave a value for 7, and was 0.54 eV off on average (8% of the insulator's calculated gap), mostly too low. That missed our marks, but beat predicting no change between like cases. Against 36 measured valence offsets at insulators, HSE06 was 0.73 eV off on average (36% of their size), mostly too low. That missed our marks, but beat predicting no change between like cases. HSE06's isotropic hyperfine couplings were a median of 22% from 9 measured ones. That missed our marks, but beat predicting no change between like cases."], "members": [{"member": "in charge +1, 5.5 Å into the amorphous InGaZnO₄ from interface 2, amorphous InGaZnO₄ over amorphous Al₂O₃; in charge 0, 5.3 Å into the amorphous InGaZnO₄ from interface 2, amorphous InGaZnO₄ over amorphous Al₂O₃ (started beside O75)", "note": "In HSE06's charge +2 two separate pairs of anions have bonded to each other (O75–O271 and O121–O243). A neutral interstitial makes one such peroxide, and the second takes the two holes. A level that makes it may be the stack's own, and the search reaches it beside only some defects. In HSE06's charge +2 the added atom has displaced one of the stack's own, which leaves O243 as the interstitial. A cell of twice the area moves HSE06's energy of charge −2 by +0.20 eV, so the values aren't converged to better than that.", "HSE06": 1.42, "HISS": 1.86, "r²SCAN": 0.61}, {"member": "in charge +1, 2.6 Å into the amorphous InGaZnO₄ from interface 1, amorphous InGaZnO₄ under amorphous Al₂O₃; in charge 0, 4.4 Å into the amorphous InGaZnO₄ from interface 1, amorphous InGaZnO₄ under amorphous Al₂O₃ (started beside O74)", "note": "In HSE06 these two charges are never the lowest together. In HSE06 these atoms have left their sites in the clean stack, by up to 1.9 Å: in charge +2, Zn53 and Zn60; in charge −2, O104. The energies and levels of such a charge include that rearrangement. In HSE06's charge +2 the stack has rebonded well beyond the defect, and an atom over 5 Å away has moved by over 1 Å. Its energy and levels include that rearrangement. In HSE06's charge 0, −1 and −2 the added atom has displaced one of the stack's own, which leaves O104 as the interstitial. A cell of twice the area moves HSE06's energy of charge −2 by +0.28 eV, so the values aren't converged to better than that. In a cell of twice the area, charge −1 and −2 relaxed to other bonds, which is part of its change there.", "HSE06": 0.77, "TASK": -0.23, "r²SCAN": -0.07}, {"member": "in charge +1, 2.0 Å into the amorphous InGaZnO₄ from interface 1, amorphous InGaZnO₄ under amorphous Al₂O₃; in charge 0, 3.9 Å into the amorphous InGaZnO₄ from interface 1, amorphous InGaZnO₄ under amorphous Al₂O₃ (started beside O117)", "TASK": 0.03, "r²SCAN": 0.27}, {"member": "in charge +1, 1.6 Å into the amorphous InGaZnO₄ from interface 1, amorphous InGaZnO₄ under amorphous Al₂O₃; in charge 0, 1.5 Å into the amorphous InGaZnO₄ from interface 1, amorphous InGaZnO₄ under amorphous Al₂O₃ (started beside O101)", "note": "In HSE06 these two charges are never the lowest together. In HSE06 these atoms have left their sites in the clean stack, by up to 1.6 Å: in charge −1 and −2, Zn44. The energies and levels of such a charge include that rearrangement. In charge +1 the atoms ended in different forms in HSE06 and r²SCAN, so part of their difference is one of structure. In HSE06's charge +1 the stack has rebonded well beyond the defect, and an atom over 5 Å away has moved by over 1 Å. Its energy and levels include that rearrangement. In HSE06's charge −2 the added atom has displaced one of the stack's own, which leaves O264 as the interstitial. The place given is that one's, but the near atoms are centred on the added atom. In HSE06's charge +1 and −1 the atoms that have moved or rebonded reach nearly or right across the cell, so that form may need its own periodic images. ", "TASK": 0.77}, {"member": "in charge +1, 1.5 Å into the amorphous InGaZnO₄ from interface 1, amorphous InGaZnO₄ under amorphous Al₂O₃; in charge 0, 0.8 Å into the amorphous InGaZnO₄ from interface 1, amorphous InGaZnO₄ under amorphous Al₂O₃ (started beside O134)", "note": "In HSE06 these two charges are never the lowest together. In HSE06 these atoms have left their sites in the clean stack, by up to 1.5 Å: in charge −1 and −2, Ga14. The energies and levels of such a charge include that rearrangement. In HSE06's charge −1 and −2 the stack has rebonded well beyond the defect, and an atom over 5 Å away has moved by over 1 Å. Its energy and levels include that rearrangement. In HSE06's charge −1 and −2 the added atom has displaced one of the stack's own, which leaves O84 as the interstitial. In HSE06's charge −1 and −2 the atoms that have moved or rebonded reach nearly or right across the cell, so that form may need its own periodic images. A cell of twice the area gave no check of it.", "HSE06": 1.6, "HISS": 2.01, "TASK": 0.9, "r²SCAN": 0.72}, {"member": "in charge +1, 0.9 Å into the amorphous InGaZnO₄ from interface 1, amorphous InGaZnO₄ under amorphous Al₂O₃; in charge 0, 0.5 Å into the amorphous InGaZnO₄ from interface 1, amorphous InGaZnO₄ under amorphous Al₂O₃ (started beside O216)", "note": "In HSE06 these atoms have left their sites in the clean stack, by up to 2.6 Å: in charge −1 and −2, O246. The energies and levels of such a charge include that rearrangement. In HSE06's charge −1 and −2 the stack has rebonded well beyond the defect, and an atom over 5 Å away has moved by over 1 Å. Its energy and levels include that rearrangement. In HSE06's charge −1 and −2 the added atom has displaced one of the stack's own, which leaves O78 as the interstitial. A cell of twice the area moves HSE06's energy of charge −2 by +0.25 eV, so the values aren't converged to better than that.", "HISS": 1.68, "r²SCAN": 0.54}, {"member": "in charge +1, 2.3 Å into the amorphous Al₂O₃ from interface 1, amorphous InGaZnO₄ under amorphous Al₂O₃; in charge 0, 2.3 Å into the amorphous Al₂O₃ from interface 1, amorphous InGaZnO₄ under amorphous Al₂O₃ (started beside O122)", "note": "In HSE06 these atoms have left their sites in the clean stack, by up to 1.6 Å: in charge 0, −1 and −2, Al157. The energies and levels of such a charge include that rearrangement. In charge 0 the atoms ended in different forms in HSE06 and r²SCAN, so part of their difference is one of structure. In HSE06's charge −2 the added atom has displaced one of the stack's own, which leaves O122 as the interstitial. In HSE06's charge −1 the added atom has pushed one of the stack's own over 2 Å away. The place given is the added atom's, and the trap may lie several Å from it. A cell of twice the area moves HSE06's energy of charge −1 by +0.15 eV and −2 by +0.25 eV, so the values aren't converged to better than that. In a cell of twice the area, charge 0 and −2 relaxed to other bonds, which is part of its change there.", "TASK": 0.06, "r²SCAN": 0.1}]}, {"quantity": "the formation energy of charge +1, in eV, with atoms exchanged with their elements and the Fermi level at the valence edge of amorphous InGaZnO₄"}, {"quantity": "the level 0/−1, in eV over the valence edge of amorphous InGaZnO₄", "methods_and_checks": ["Plane-wave PAW DFT, with waves that fade out about a cutoff of 510 eV and end at 561, the one k-point (¼, ¼, ¼) and 0.01 eV of Gaussian smearing. The meta-GGA r²SCAN and the screened hybrid HSE06 each relaxed all the atoms, at a fixed lattice. Each cell is a periodic stack of 200 to 350 atoms or so, and a charge's images are corrected for in a model of layered dielectrics. Each charge has the lowest form that a search found near that site with the charge kept at the defect. Where a level lies outside the stack's gap, one of its charges is only metastable, and may lie several eV over a form that gives its carrier to the bands. A layer's band edges are calculated apart, in the same functional on a k-mesh, and lined up by the potential at its inner atoms. They are the bulk material's, and lack a thin layer's confinement, though a monolayer's are those of the lone sheet. A crystal's have r²SCAN's shift from spin–orbit coupling, which nothing else has, and a glass's lie in the tails of its bands. Against 10 measured levels of dangling bonds at Si and SiC under SiO₂, HSE06 was 0.58 eV off on average (28% of the gap). That failed our check, as it did no better between like cases than predicting no change. On Si its +1/0 levels were on average 0.31 eV too low (28%), and its 0/−1 levels 0.13 eV too high (12%). On SiC those of a C adatom over a second-layer C, which may not be the measured centre, were 2.01 eV too high (62%). Against 46 measured levels of main-group defects in bulk crystals, placed in the middle of such stacks' channels, HSE06 gave a value for 43, and was 0.13 eV off on average (7% of the gap). That missed our marks, but beat predicting no change between like cases. Against 24 measured levels of transition metals placed likewise, HSE06 was 0.18 eV off on average (13% of the gap). That passed our check. Against 9 measured levels in insulators, which are less surely assigned, HSE06 gave a value for 7, and was 0.54 eV off on average (8% of the insulator's calculated gap), mostly too low. That missed our marks, but beat predicting no change between like cases. Against 36 measured valence offsets at insulators, HSE06 was 0.73 eV off on average (36% of their size), mostly too low. That missed our marks, but beat predicting no change between like cases. HSE06's isotropic hyperfine couplings were a median of 22% from 9 measured ones. That missed our marks, but beat predicting no change between like cases."], "members": [{"member": "in charge 0, 5.3 Å into the amorphous InGaZnO₄ from interface 2, amorphous InGaZnO₄ over amorphous Al₂O₃; in charge −1, 6.3 Å into the amorphous InGaZnO₄ from interface 2, amorphous InGaZnO₄ over amorphous Al₂O₃ (started beside O75)", "note": "In HSE06 these two charges are never the lowest together. In HSE06's charge +2 two separate pairs of anions have bonded to each other (O75–O271 and O121–O243). A neutral interstitial makes one such peroxide, and the second takes the two holes. A level that makes it may be the stack's own, and the search reaches it beside only some defects. In HSE06's charge +2 the added atom has displaced one of the stack's own, which leaves O243 as the interstitial. A cell of twice the area moves HSE06's energy of charge −2 by +0.20 eV, so the values aren't converged to better than that.", "HSE06": 2.22, "HISS": 2.81, "TASK": 1.11}, {"member": "in charge 0, 4.4 Å into the amorphous InGaZnO₄ from interface 1, amorphous InGaZnO₄ under amorphous Al₂O₃; in charge −1, 4.5 Å into the amorphous InGaZnO₄ from interface 1, amorphous InGaZnO₄ under amorphous Al₂O₃ (started beside O74)", "note": "In HSE06 these two charges are never the lowest together. In HSE06 these atoms have left their sites in the clean stack, by up to 1.9 Å: in charge +2, Zn53 and Zn60; in charge −2, O104. The energies and levels of such a charge include that rearrangement. In HSE06's charge +2 the stack has rebonded well beyond the defect, and an atom over 5 Å away has moved by over 1 Å. Its energy and levels include that rearrangement. In HSE06's charge 0, −1 and −2 the added atom has displaced one of the stack's own, which leaves O104 as the interstitial. A cell of twice the area moves HSE06's energy of charge −2 by +0.28 eV, so the values aren't converged to better than that. In a cell of twice the area, charge −1 and −2 relaxed to other bonds, which is part of its change there.", "HSE06": 1.93, "HISS": 2.49, "TASK": 0.7}, {"member": "in charge 0, 3.9 Å into the amorphous InGaZnO₄ from interface 1, amorphous InGaZnO₄ under amorphous Al₂O₃; in charge −1, 3.6 Å into the amorphous InGaZnO₄ from interface 1, amorphous InGaZnO₄ under amorphous Al₂O₃ (started beside O117)", "note": "In HSE06 these two charges are never the lowest together.", "HSE06": 1.78, "r²SCAN": 0.73}, {"member": "in charge 0, 0.5 Å into the amorphous InGaZnO₄ from interface 1, amorphous InGaZnO₄ under amorphous Al₂O₃; in charge −1, 6.0 Å into the amorphous InGaZnO₄ from interface 1, amorphous InGaZnO₄ under amorphous Al₂O₃ (started beside O216)", "note": "In HSE06 these two charges are never the lowest together. In HSE06 these atoms have left their sites in the clean stack, by up to 2.6 Å: in charge −1 and −2, O246. The energies and levels of such a charge include that rearrangement. In HSE06's charge −1 and −2 the stack has rebonded well beyond the defect, and an atom over 5 Å away has moved by over 1 Å. Its energy and levels include that rearrangement. In HSE06's charge −1 and −2 the added atom has displaced one of the stack's own, which leaves O78 as the interstitial. A cell of twice the area moves HSE06's energy of charge −2 by +0.25 eV, so the values aren't converged to better than that.", "HSE06": 1.96, "HISS": 2.54, "TASK": 0.46}, {"member": "in charge 0, 0.8 Å into the amorphous InGaZnO₄ from interface 1, amorphous InGaZnO₄ under amorphous Al₂O₃; in charge −1, 2.3 Å into the amorphous InGaZnO₄ from interface 1, amorphous InGaZnO₄ under amorphous Al₂O₃ (started beside O134)", "note": "In HSE06 these two charges are never the lowest together. In HSE06 these atoms have left their sites in the clean stack, by up to 1.5 Å: in charge −1 and −2, Ga14. The energies and levels of such a charge include that rearrangement. In HSE06's charge −1 and −2 the stack has rebonded well beyond the defect, and an atom over 5 Å away has moved by over 1 Å. Its energy and levels include that rearrangement. In HSE06's charge −1 and −2 the added atom has displaced one of the stack's own, which leaves O84 as the interstitial. In HSE06's charge −1 and −2 the atoms that have moved or rebonded reach nearly or right across the cell, so that form may need its own periodic images. A cell of twice the area gave no check of it.", "HSE06": 2.0, "TASK": 0.17, "r²SCAN": 0.55}, {"member": "in charge 0, 1.5 Å into the amorphous InGaZnO₄ from interface 1, amorphous InGaZnO₄ under amorphous Al₂O₃; in charge −1, 0.1 Å into the amorphous InGaZnO₄ from interface 1, amorphous InGaZnO₄ under amorphous Al₂O₃ (started beside O101)", "note": "In HSE06 these two charges are never the lowest together. In HSE06 these atoms have left their sites in the clean stack, by up to 1.6 Å: in charge −1 and −2, Zn44. The energies and levels of such a charge include that rearrangement. In charge +1 the atoms ended in different forms in HSE06 and r²SCAN, so part of their difference is one of structure. In HSE06's charge +1 the stack has rebonded well beyond the defect, and an atom over 5 Å away has moved by over 1 Å. Its energy and levels include that rearrangement. In HSE06's charge −2 the added atom has displaced one of the stack's own, which leaves O264 as the interstitial. The place given is that one's, but the near atoms are centred on the added atom. In HSE06's charge +1 and −1 the atoms that have moved or rebonded reach nearly or right across the cell, so that form may need its own periodic images. "}, {"member": "in charge 0, 2.3 Å into the amorphous Al₂O₃ from interface 1, amorphous InGaZnO₄ under amorphous Al₂O₃; in charge −1, 2.1 Å into the amorphous Al₂O₃ from interface 1, amorphous InGaZnO₄ under amorphous Al₂O₃ (started beside O122)", "note": "In HSE06 these two charges are never the lowest together. In HSE06 these atoms have left their sites in the clean stack, by up to 1.6 Å: in charge 0, −1 and −2, Al157. The energies and levels of such a charge include that rearrangement. In charge 0 the atoms ended in different forms in HSE06 and r²SCAN, so part of their difference is one of structure. In HSE06's charge −2 the added atom has displaced one of the stack's own, which leaves O122 as the interstitial. In HSE06's charge −1 the added atom has pushed one of the stack's own over 2 Å away. The place given is the added atom's, and the trap may lie several Å from it. A cell of twice the area moves HSE06's energy of charge −1 by +0.15 eV and −2 by +0.25 eV, so the values aren't converged to better than that. In a cell of twice the area, charge 0 and −2 relaxed to other bonds, which is part of its change there.", "HSE06": 1.75, "HISS": 2.33, "TASK": 0.59, "r²SCAN": 0.67}, {"member": "in charge 0, 5.0 Å into the amorphous Al₂O₃ from interface 2, amorphous InGaZnO₄ over amorphous Al₂O₃; in charge −1, 4.2 Å into the amorphous Al₂O₃ from interface 1, amorphous InGaZnO₄ under amorphous Al₂O₃ (started beside O79)", "note": "In HSE06 these two charges are never the lowest together. Its own record counts from the other face of amorphous InGaZnO₄, whose edge differs by -0.14 eV in HSE06. A cell of twice the area moves HSE06's energy of charge −1 by +0.15 eV, so the values aren't converged to better than that. In a cell of twice the area, charge −1 relaxed to other bonds, which is part of its change there.", "HSE06": 2.27, "HISS": 2.94, "TASK": 0.85, "r²SCAN": 1.15}]}, {"quantity": "the level 0/−2, in eV over the valence edge of amorphous InGaZnO₄", "methods_and_checks": ["Plane-wave PAW DFT, with waves that fade out about a cutoff of 510 eV and end at 561, the one k-point (¼, ¼, ¼) and 0.01 eV of Gaussian smearing. The meta-GGA r²SCAN and the screened hybrid HSE06 each relaxed all the atoms, at a fixed lattice. Each cell is a periodic stack of 200 to 350 atoms or so, and a charge's images are corrected for in a model of layered dielectrics. Each charge has the lowest form that a search found near that site with the charge kept at the defect. Where a level lies outside the stack's gap, one of its charges is only metastable, and may lie several eV over a form that gives its carrier to the bands. A layer's band edges are calculated apart, in the same functional on a k-mesh, and lined up by the potential at its inner atoms. They are the bulk material's, and lack a thin layer's confinement, though a monolayer's are those of the lone sheet. A crystal's have r²SCAN's shift from spin–orbit coupling, which nothing else has, and a glass's lie in the tails of its bands. Against 10 measured levels of dangling bonds at Si and SiC under SiO₂, HSE06 was 0.58 eV off on average (28% of the gap). That failed our check, as it did no better between like cases than predicting no change. On Si its +1/0 levels were on average 0.31 eV too low (28%), and its 0/−1 levels 0.13 eV too high (12%). On SiC those of a C adatom over a second-layer C, which may not be the measured centre, were 2.01 eV too high (62%). Against 46 measured levels of main-group defects in bulk crystals, placed in the middle of such stacks' channels, HSE06 gave a value for 43, and was 0.13 eV off on average (7% of the gap). That missed our marks, but beat predicting no change between like cases. Against 24 measured levels of transition metals placed likewise, HSE06 was 0.18 eV off on average (13% of the gap). That passed our check. Against 9 measured levels in insulators, which are less surely assigned, HSE06 gave a value for 7, and was 0.54 eV off on average (8% of the insulator's calculated gap), mostly too low. That missed our marks, but beat predicting no change between like cases. Against 36 measured valence offsets at insulators, HSE06 was 0.73 eV off on average (36% of their size), mostly too low. That missed our marks, but beat predicting no change between like cases. HSE06's isotropic hyperfine couplings were a median of 22% from 9 measured ones. That missed our marks, but beat predicting no change between like cases."], "members": [{"member": "in charge 0, 5.3 Å into the amorphous InGaZnO₄ from interface 2, amorphous InGaZnO₄ over amorphous Al₂O₃; in charge −2, 6.4 Å into the amorphous InGaZnO₄ from interface 2, amorphous InGaZnO₄ over amorphous Al₂O₃ (started beside O75)", "note": "In HSE06's charge +2 two separate pairs of anions have bonded to each other (O75–O271 and O121–O243). A neutral interstitial makes one such peroxide, and the second takes the two holes. A level that makes it may be the stack's own, and the search reaches it beside only some defects. In HSE06's charge +2 the added atom has displaced one of the stack's own, which leaves O243 as the interstitial. A cell of twice the area moves HSE06's energy of charge −2 by +0.20 eV, so the values aren't converged to better than that.", "HSE06": 1.87, "HISS": 2.4, "TASK": 0.83, "r²SCAN": 0.9}, {"member": "in charge 0, 4.4 Å into the amorphous InGaZnO₄ from interface 1, amorphous InGaZnO₄ under amorphous Al₂O₃; in charge −2, 4.6 Å into the amorphous InGaZnO₄ from interface 1, amorphous InGaZnO₄ under amorphous Al₂O₃ (started beside O74)", "note": "In HSE06 these atoms have left their sites in the clean stack, by up to 1.9 Å: in charge +2, Zn53 and Zn60; in charge −2, O104. The energies and levels of such a charge include that rearrangement. In HSE06's charge +2 the stack has rebonded well beyond the defect, and an atom over 5 Å away has moved by over 1 Å. Its energy and levels include that rearrangement. In HSE06's charge 0, −1 and −2 the added atom has displaced one of the stack's own, which leaves O104 as the interstitial. A cell of twice the area moves HSE06's energy of charge −2 by +0.28 eV, so the values aren't converged to better than that. In a cell of twice the area, charge −1 and −2 relaxed to other bonds, which is part of its change there.", "TASK": 0.69}, {"member": "in charge 0, 3.9 Å into the amorphous InGaZnO₄ from interface 1, amorphous InGaZnO₄ under amorphous Al₂O₃; in charge −2, 3.9 Å into the amorphous InGaZnO₄ from interface 1, amorphous InGaZnO₄ under amorphous Al₂O₃ (started beside O117)", "HSE06": 1.75, "TASK": 0.6}, {"member": "in charge 0, 0.5 Å into the amorphous InGaZnO₄ from interface 1, amorphous InGaZnO₄ under amorphous Al₂O₃; in charge −2, 6.0 Å into the amorphous InGaZnO₄ from interface 1, amorphous InGaZnO₄ under amorphous Al₂O₃ (started beside O216)", "note": "In HSE06 these atoms have left their sites in the clean stack, by up to 2.6 Å: in charge −1 and −2, O246. The energies and levels of such a charge include that rearrangement. In HSE06's charge −1 and −2 the stack has rebonded well beyond the defect, and an atom over 5 Å away has moved by over 1 Å. Its energy and levels include that rearrangement. In HSE06's charge −1 and −2 the added atom has displaced one of the stack's own, which leaves O78 as the interstitial. A cell of twice the area moves HSE06's energy of charge −2 by +0.25 eV, so the values aren't converged to better than that.", "HISS": 2.09, "TASK": 0.2, "r²SCAN": 0.46}, {"member": "in charge 0, 2.3 Å into the amorphous Al₂O₃ from interface 1, amorphous InGaZnO₄ under amorphous Al₂O₃; in charge −2, 3.3 Å into the amorphous Al₂O₃ from interface 1, amorphous InGaZnO₄ under amorphous Al₂O₃ (started beside O122)", "note": "In HSE06 these atoms have left their sites in the clean stack, by up to 1.6 Å: in charge 0, −1 and −2, Al157. The energies and levels of such a charge include that rearrangement. In charge 0 the atoms ended in different forms in HSE06 and r²SCAN, so part of their difference is one of structure. In HSE06's charge −2 the added atom has displaced one of the stack's own, which leaves O122 as the interstitial. In HSE06's charge −1 the added atom has pushed one of the stack's own over 2 Å away. The place given is the added atom's, and the trap may lie several Å from it. A cell of twice the area moves HSE06's energy of charge −1 by +0.15 eV and −2 by +0.25 eV, so the values aren't converged to better than that. In a cell of twice the area, charge 0 and −2 relaxed to other bonds, which is part of its change there.", "HISS": 2.03, "r²SCAN": 0.72}, {"member": "in charge 0, 5.0 Å into the amorphous Al₂O₃ from interface 2, amorphous InGaZnO₄ over amorphous Al₂O₃; in charge −2, 4.2 Å into the amorphous Al₂O₃ from interface 1, amorphous InGaZnO₄ under amorphous Al₂O₃ (started beside O79)", "note": "Its own record counts from the other face of amorphous InGaZnO₄, whose edge differs by -0.14 eV in HSE06. A cell of twice the area moves HSE06's energy of charge −1 by +0.15 eV, so the values aren't converged to better than that. In a cell of twice the area, charge −1 relaxed to other bonds, which is part of its change there.", "HSE06": 1.99, "HISS": 2.55, "TASK": 0.85, "r²SCAN": 1.08}]}, {"quantity": "the formation energy of charge −1, in eV, with atoms exchanged with their elements and the Fermi level at the valence edge of amorphous InGaZnO₄"}, {"quantity": "the level −1/−2, in eV over the valence edge of amorphous InGaZnO₄", "methods_and_checks": ["Plane-wave PAW DFT, with waves that fade out about a cutoff of 510 eV and end at 561, the one k-point (¼, ¼, ¼) and 0.01 eV of Gaussian smearing. The meta-GGA r²SCAN and the screened hybrid HSE06 each relaxed all the atoms, at a fixed lattice. Each cell is a periodic stack of 200 to 350 atoms or so, and a charge's images are corrected for in a model of layered dielectrics. Each charge has the lowest form that a search found near that site with the charge kept at the defect. Where a level lies outside the stack's gap, one of its charges is only metastable, and may lie several eV over a form that gives its carrier to the bands. A layer's band edges are calculated apart, in the same functional on a k-mesh, and lined up by the potential at its inner atoms. They are the bulk material's, and lack a thin layer's confinement, though a monolayer's are those of the lone sheet. A crystal's have r²SCAN's shift from spin–orbit coupling, which nothing else has, and a glass's lie in the tails of its bands. Against 10 measured levels of dangling bonds at Si and SiC under SiO₂, HSE06 was 0.58 eV off on average (28% of the gap). That failed our check, as it did no better between like cases than predicting no change. On Si its +1/0 levels were on average 0.31 eV too low (28%), and its 0/−1 levels 0.13 eV too high (12%). On SiC those of a C adatom over a second-layer C, which may not be the measured centre, were 2.01 eV too high (62%). Against 46 measured levels of main-group defects in bulk crystals, placed in the middle of such stacks' channels, HSE06 gave a value for 43, and was 0.13 eV off on average (7% of the gap). That missed our marks, but beat predicting no change between like cases. Against 24 measured levels of transition metals placed likewise, HSE06 was 0.18 eV off on average (13% of the gap). That passed our check. Against 9 measured levels in insulators, which are less surely assigned, HSE06 gave a value for 7, and was 0.54 eV off on average (8% of the insulator's calculated gap), mostly too low. That missed our marks, but beat predicting no change between like cases. Against 36 measured valence offsets at insulators, HSE06 was 0.73 eV off on average (36% of their size), mostly too low. That missed our marks, but beat predicting no change between like cases. HSE06's isotropic hyperfine couplings were a median of 22% from 9 measured ones. That missed our marks, but beat predicting no change between like cases."], "members": [{"member": "in charge −1, 6.3 Å into the amorphous InGaZnO₄ from interface 2, amorphous InGaZnO₄ over amorphous Al₂O₃; in charge −2, 6.4 Å into the amorphous InGaZnO₄ from interface 2, amorphous InGaZnO₄ over amorphous Al₂O₃ (started beside O75)", "note": "In HSE06 these two charges are never the lowest together. In HSE06's charge +2 two separate pairs of anions have bonded to each other (O75–O271 and O121–O243). A neutral interstitial makes one such peroxide, and the second takes the two holes. A level that makes it may be the stack's own, and the search reaches it beside only some defects. In HSE06's charge +2 the added atom has displaced one of the stack's own, which leaves O243 as the interstitial. A cell of twice the area moves HSE06's energy of charge −2 by +0.20 eV, so the values aren't converged to better than that.", "HISS": 2.0, "TASK": 0.54, "r²SCAN": 0.7}, {"member": "in charge −1, 6.0 Å into the amorphous InGaZnO₄ from interface 1, amorphous InGaZnO₄ under amorphous Al₂O₃; in charge −2, 6.0 Å into the amorphous InGaZnO₄ from interface 1, amorphous InGaZnO₄ under amorphous Al₂O₃ (started beside O216)", "note": "In HSE06 these two charges are never the lowest together. In HSE06 these atoms have left their sites in the clean stack, by up to 2.6 Å: in charge −1 and −2, O246. The energies and levels of such a charge include that rearrangement. In HSE06's charge −1 and −2 the stack has rebonded well beyond the defect, and an atom over 5 Å away has moved by over 1 Å. Its energy and levels include that rearrangement. In HSE06's charge −1 and −2 the added atom has displaced one of the stack's own, which leaves O78 as the interstitial. A cell of twice the area moves HSE06's energy of charge −2 by +0.25 eV, so the values aren't converged to better than that.", "TASK": -0.05, "r²SCAN": 0.21}, {"member": "in charge −1, 4.5 Å into the amorphous InGaZnO₄ from interface 1, amorphous InGaZnO₄ under amorphous Al₂O₃; in charge −2, 4.6 Å into the amorphous InGaZnO₄ from interface 1, amorphous InGaZnO₄ under amorphous Al₂O₃ (started beside O74)", "note": "In HSE06 these two charges are never the lowest together. In HSE06 these atoms have left their sites in the clean stack, by up to 1.9 Å: in charge +2, Zn53 and Zn60; in charge −2, O104. The energies and levels of such a charge include that rearrangement. In HSE06's charge +2 the stack has rebonded well beyond the defect, and an atom over 5 Å away has moved by over 1 Å. Its energy and levels include that rearrangement. In HSE06's charge 0, −1 and −2 the added atom has displaced one of the stack's own, which leaves O104 as the interstitial. A cell of twice the area moves HSE06's energy of charge −2 by +0.28 eV, so the values aren't converged to better than that. In a cell of twice the area, charge −1 and −2 relaxed to other bonds, which is part of its change there."}, {"member": "in charge −1, 3.6 Å into the amorphous InGaZnO₄ from interface 1, amorphous InGaZnO₄ under amorphous Al₂O₃; in charge −2, 3.9 Å into the amorphous InGaZnO₄ from interface 1, amorphous InGaZnO₄ under amorphous Al₂O₃ (started beside O117)", "note": "In HSE06 these two charges are never the lowest together."}, {"member": "in charge −1, 2.3 Å into the amorphous InGaZnO₄ from interface 1, amorphous InGaZnO₄ under amorphous Al₂O₃; in charge −2, 2.3 Å into the amorphous InGaZnO₄ from interface 1, amorphous InGaZnO₄ under amorphous Al₂O₃ (started beside O134)", "note": "In HSE06 these two charges are never the lowest together. In HSE06 these atoms have left their sites in the clean stack, by up to 1.5 Å: in charge −1 and −2, Ga14. The energies and levels of such a charge include that rearrangement. In HSE06's charge −1 and −2 the stack has rebonded well beyond the defect, and an atom over 5 Å away has moved by over 1 Å. Its energy and levels include that rearrangement. In HSE06's charge −1 and −2 the added atom has displaced one of the stack's own, which leaves O84 as the interstitial. In HSE06's charge −1 and −2 the atoms that have moved or rebonded reach nearly or right across the cell, so that form may need its own periodic images. A cell of twice the area gave no check of it.", "HSE06": 0.7, "TASK": 0.08}, {"member": "in charge −1, 0.1 Å into the amorphous InGaZnO₄ from interface 1, amorphous InGaZnO₄ under amorphous Al₂O₃; in charge −2, 2.7 Å into the amorphous InGaZnO₄ from interface 1, amorphous InGaZnO₄ under amorphous Al₂O₃ (started beside O101)", "note": "In HSE06 these two charges are never the lowest together. In HSE06 these atoms have left their sites in the clean stack, by up to 1.6 Å: in charge −1 and −2, Zn44. The energies and levels of such a charge include that rearrangement. In charge +1 the atoms ended in different forms in HSE06 and r²SCAN, so part of their difference is one of structure. In HSE06's charge +1 the stack has rebonded well beyond the defect, and an atom over 5 Å away has moved by over 1 Å. Its energy and levels include that rearrangement. In HSE06's charge −2 the added atom has displaced one of the stack's own, which leaves O264 as the interstitial. The place given is that one's, but the near atoms are centred on the added atom. In HSE06's charge +1 and −1 the atoms that have moved or rebonded reach nearly or right across the cell, so that form may need its own periodic images. ", "HSE06": 0.05}, {"member": "in charge −1, 2.1 Å into the amorphous Al₂O₃ from interface 1, amorphous InGaZnO₄ under amorphous Al₂O₃; in charge −2, 3.3 Å into the amorphous Al₂O₃ from interface 1, amorphous InGaZnO₄ under amorphous Al₂O₃ (started beside O122)", "note": "In HSE06 these two charges are never the lowest together. In HSE06 these atoms have left their sites in the clean stack, by up to 1.6 Å: in charge 0, −1 and −2, Al157. The energies and levels of such a charge include that rearrangement. In charge 0 the atoms ended in different forms in HSE06 and r²SCAN, so part of their difference is one of structure. In HSE06's charge −2 the added atom has displaced one of the stack's own, which leaves O122 as the interstitial. In HSE06's charge −1 the added atom has pushed one of the stack's own over 2 Å away. The place given is the added atom's, and the trap may lie several Å from it. A cell of twice the area moves HSE06's energy of charge −1 by +0.15 eV and −2 by +0.25 eV, so the values aren't converged to better than that. In a cell of twice the area, charge 0 and −2 relaxed to other bonds, which is part of its change there.", "HSE06": 1.41, "HISS": 1.74, "TASK": 0.7, "r²SCAN": 0.77}, {"member": "in charge −1, 4.2 Å into the amorphous Al₂O₃ from interface 1, amorphous InGaZnO₄ under amorphous Al₂O₃; in charge −2, 4.2 Å into the amorphous Al₂O₃ from interface 1, amorphous InGaZnO₄ under amorphous Al₂O₃ (started beside O79)", "note": "In HSE06 these two charges are never the lowest together. Its own record counts from the other face of amorphous InGaZnO₄, whose edge differs by -0.14 eV in HSE06. A cell of twice the area moves HSE06's energy of charge −1 by +0.15 eV, so the values aren't converged to better than that. In a cell of twice the area, charge −1 relaxed to other bonds, which is part of its change there.", "HISS": 2.16, "r²SCAN": 1.0}]}, {"quantity": "the formation energy of charge −2, in eV, with atoms exchanged with their elements and the Fermi level at the valence edge of amorphous InGaZnO₄"}, {"quantity": "the level +1/−2, in eV over the valence edge of amorphous InGaZnO₄", "methods_and_checks": ["Plane-wave PAW DFT, with waves that fade out about a cutoff of 510 eV and end at 561, the one k-point (¼, ¼, ¼) and 0.01 eV of Gaussian smearing. The meta-GGA r²SCAN and the screened hybrid HSE06 each relaxed all the atoms, at a fixed lattice. Each cell is a periodic stack of 200 to 350 atoms or so, and a charge's images are corrected for in a model of layered dielectrics. Each charge has the lowest form that a search found near that site with the charge kept at the defect. Where a level lies outside the stack's gap, one of its charges is only metastable, and may lie several eV over a form that gives its carrier to the bands. A layer's band edges are calculated apart, in the same functional on a k-mesh, and lined up by the potential at its inner atoms. They are the bulk material's, and lack a thin layer's confinement, though a monolayer's are those of the lone sheet. A crystal's have r²SCAN's shift from spin–orbit coupling, which nothing else has, and a glass's lie in the tails of its bands. Against 10 measured levels of dangling bonds at Si and SiC under SiO₂, HSE06 was 0.58 eV off on average (28% of the gap). That failed our check, as it did no better between like cases than predicting no change. On Si its +1/0 levels were on average 0.31 eV too low (28%), and its 0/−1 levels 0.13 eV too high (12%). On SiC those of a C adatom over a second-layer C, which may not be the measured centre, were 2.01 eV too high (62%). Against 46 measured levels of main-group defects in bulk crystals, placed in the middle of such stacks' channels, HSE06 gave a value for 43, and was 0.13 eV off on average (7% of the gap). That missed our marks, but beat predicting no change between like cases. Against 24 measured levels of transition metals placed likewise, HSE06 was 0.18 eV off on average (13% of the gap). That passed our check. Against 9 measured levels in insulators, which are less surely assigned, HSE06 gave a value for 7, and was 0.54 eV off on average (8% of the insulator's calculated gap), mostly too low. That missed our marks, but beat predicting no change between like cases. Against 36 measured valence offsets at insulators, HSE06 was 0.73 eV off on average (36% of their size), mostly too low. That missed our marks, but beat predicting no change between like cases. HSE06's isotropic hyperfine couplings were a median of 22% from 9 measured ones. That missed our marks, but beat predicting no change between like cases."], "members": [{"member": "in charge +1, 0.9 Å into the amorphous InGaZnO₄ from interface 1, amorphous InGaZnO₄ under amorphous Al₂O₃; in charge −2, 6.0 Å into the amorphous InGaZnO₄ from interface 1, amorphous InGaZnO₄ under amorphous Al₂O₃ (started beside O216)", "note": "In HSE06 these atoms have left their sites in the clean stack, by up to 2.6 Å: in charge −1 and −2, O246. The energies and levels of such a charge include that rearrangement. In HSE06's charge −1 and −2 the stack has rebonded well beyond the defect, and an atom over 5 Å away has moved by over 1 Å. Its energy and levels include that rearrangement. In HSE06's charge −1 and −2 the added atom has displaced one of the stack's own, which leaves O78 as the interstitial. A cell of twice the area moves HSE06's energy of charge −2 by +0.25 eV, so the values aren't converged to better than that.", "HISS": 1.96, "TASK": 0.35, "r²SCAN": 0.49}, {"member": "in charge +1, 1.6 Å into the amorphous InGaZnO₄ from interface 1, amorphous InGaZnO₄ under amorphous Al₂O₃; in charge −2, 2.7 Å into the amorphous InGaZnO₄ from interface 1, amorphous InGaZnO₄ under amorphous Al₂O₃ (started beside O101)", "note": "In HSE06 these atoms have left their sites in the clean stack, by up to 1.6 Å: in charge −1 and −2, Zn44. The energies and levels of such a charge include that rearrangement. In charge +1 the atoms ended in different forms in HSE06 and r²SCAN, so part of their difference is one of structure. In HSE06's charge +1 the stack has rebonded well beyond the defect, and an atom over 5 Å away has moved by over 1 Å. Its energy and levels include that rearrangement. In HSE06's charge −2 the added atom has displaced one of the stack's own, which leaves O264 as the interstitial. The place given is that one's, but the near atoms are centred on the added atom. In HSE06's charge +1 and −1 the atoms that have moved or rebonded reach nearly or right across the cell, so that form may need its own periodic images. ", "TASK": 0.41}, {"member": "in charge +1, 1.5 Å into the amorphous InGaZnO₄ from interface 1, amorphous InGaZnO₄ under amorphous Al₂O₃; in charge −2, 2.3 Å into the amorphous InGaZnO₄ from interface 1, amorphous InGaZnO₄ under amorphous Al₂O₃ (started beside O134)", "note": "In HSE06 these atoms have left their sites in the clean stack, by up to 1.5 Å: in charge −1 and −2, Ga14. The energies and levels of such a charge include that rearrangement. In HSE06's charge −1 and −2 the stack has rebonded well beyond the defect, and an atom over 5 Å away has moved by over 1 Å. Its energy and levels include that rearrangement. In HSE06's charge −1 and −2 the added atom has displaced one of the stack's own, which leaves O84 as the interstitial. In HSE06's charge −1 and −2 the atoms that have moved or rebonded reach nearly or right across the cell, so that form may need its own periodic images. A cell of twice the area gave no check of it.", "HISS": 1.9, "TASK": 0.38, "r²SCAN": 0.51}]}]}